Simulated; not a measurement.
{"material": "amorphous Ga₀.₇Al₀.₃O₁.₅ on Ge", "family": "amorphous insulators on silicon, germanium and other cubic channels", "design": {"channel": "Ge", "host": "Ga", "guest": "Al", "share": 0.3, "nitrogen": 0}, "what": "one periodic stack of amorphous Ga₀.₇Al₀.₃O₁.₅ and Ge(001), with two interfaces", "formula": "Al18Ga42Ge88O106", "method": "A stack is periodic, with two abrupt interfaces on Ge(001), and has no native oxide, interlayer, hydrogen or fixed charge. The insulator has just enough extra anions to take the electrons of the faces' cut bonds. The insulator was melted and quenched between the faces by the learned potential PET-MAD, with every mass set to 25 u, under restraints that keep the channel whole, its back bonds free of anions, the anions apart and the film unpolarised. Then r²SCAN relaxed it for up to about eight steps at one k-point, with the channel's inner planes held, and lined up the two sides by the potentials at their atoms. The insulator's edges are medians over 6 cells of the glass alone, which PET-MAD quenched and r²SCAN relaxed. They are from PBE0 with 1/ε∞ of exact exchange, in one snapshot of PET-MAD's zero-point and 300 K vibrations. The channel's edges are HSE06's at r²SCAN's lattice, with the valence edge raised as spin–orbit coupling raises r²SCAN's. The code is our DFT code, but for the channel's lattice and spin–orbit shift and the glass's ε∞, which are VASP's.", "check_against_measurements": {"summary": "This method failed its check, against internal photoemission from one group on 12 channels and photoemission from seven groups on silicon. Between channels, a change in the insulator's conduction edge over the channel's valence edge was 0.68 eV off (root mean square), where 0.5 was allowed and predicting no change gives 0.70. A change of insulator was 0.69 eV off for electrons, against 0.64, and 0.87 for holes, against 0.92. Without silica, both were about twice as far off as predicting no change. Against internal photoemission, the conduction edges of insulators other than silica lay 0.5 eV too low on silicon, on average, and 0.5 eV too high on germanium. Barriers for holes were 0.7 eV too high on average, and Al₂O₃'s and HfO₂'s on silicon 0.9 to 2.3 eV too high. Nine of the alloy channels weren't compared, SiGe among them. The channel's gap, which the barrier for electrons subtracts, is unchecked, as are the density, the permittivity and the bonds.", "properties": {}}, "caveats": ["The potential feels no long-range field, and it sets where the ions near the interface end up, and so the interface's dipole. Melting eight pairs again in r²SCAN moved their mean barriers by up to 0.7 eV, and the standard errors leave that out.", "A stack has a gap if r²SCAN gives it over 0.3 eV at its one k-point. The others are averaged in, and the mean is unsound if they are the majority.", "By our own rule, a cell is partly crystallised if its cations' strongest Bragg peak is over half a perfect crystal's. Glassy ones have 0.15 to 0.4 of it, and some lie between.", "The hybrid's gaps of these glasses can miss those of real films by about 2 eV either way. Silica's is 9.9 eV against a measured 8.9 (Afanas'ev and Stesmans, 2000)."], "this_stack": {"electron_barrier_ev": 0.679, "hole_barrier_ev": 4.081, "r2scan_gap_at_one_k_point_ev": 0.89}, "mean_of_all_stacks": {"electron_barrier_ev": 0.744, "hole_barrier_ev": 4.016, "percent_with_a_gap": 100.0}, "partly_crystallised": false, "strongest_bragg_peak_of_the_cations": 0.289, "mean_atom_of_the_channel_faces": {"bonds_to_insulator_anions": 2.125, "bonds_to_insulator_cations": 0.125, "bonds_along_the_face": 0.0, "share_with_under_four_bonds": 0.0}, "largest_force_left_ev_angstrom": 0.118, "quench_ps": 15.0, "structure_from_learned_potential": {"lattice_angstrom": [[11.361, 0.0, 0.0], [0.0, 11.361, 0.0], [0.0, 0.0, 32.668]], "sites_fractional": [["Ge", 0.9523, 0.9603, 0.437], ["Ge", 0.2666, 0.2536, 0.4297], ["Ge", 0.9861, 0.4802, 0.4419], ["Ge", 0.2622, 0.7502, 0.4327], ["Ge", 0.4732, 0.9796, 0.4325], ["Ge", 0.7655, 0.2791, 0.4369], ["Ge", 0.5419, 0.5559, 0.4379], ["Ge", 0.751, 0.7529, 0.4253], ["Ge", 0.1224, 0.3751, 0.3941], ["Ge", 0.3749, 0.1209, 0.3871], ["Ge", 0.116, 0.8701, 0.3946], ["Ge", 0.3832, 0.6249, 0.3901], ["Ge", 0.6264, 0.389, 0.3943], ["Ge", 0.868, 0.1258, 0.395], ["Ge", 0.6201, 0.88, 0.3884], ["Ge", 0.8828, 0.616, 0.3919], ["Ge", 0.9992, 0.2477, 0.3502], ["Ge", 0.2429, 0.9949, 0.3485], ["Ge", 1.0, 0.7467, 0.3486], ["Ge", 0.2494, 0.4976, 0.3496], ["Ge", 0.5044, 0.2543, 0.3494], ["Ge", 0.7493, 0.0048, 0.3481], ["Ge", 0.5001, 0.7514, 0.3461], ["Ge", 0.7518, 0.5013, 0.3479], ["Ge", 0.125, 0.125, 0.3043], ["Ge", 0.375, 0.375, 0.3043], ["Ge", 0.125, 0.625, 0.3043], ["Ge", 0.375, 0.875, 0.3043], ["Ge", 0.625, 0.125, 0.3043], ["Ge", 0.875, 0.375, 0.3043], ["Ge", 0.625, 0.625, 0.3043], ["Ge", 0.875, 0.875, 0.3043], ["Ge", 0.0, 0.0, 0.2608], ["Ge", 0.25, 0.25, 0.2608], ["Ge", 0.0, 0.5, 0.2608], ["Ge", 0.25, 0.75, 0.2608], ["Ge", 0.5, 0.0, 0.2608], ["Ge", 0.75, 0.25, 0.2608], ["Ge", 0.5, 0.5, 0.2608], ["Ge", 0.75, 0.75, 0.2608], ["Ge", 0.125, 0.375, 0.2174], ["Ge", 0.375, 0.125, 0.2174], ["Ge", 0.125, 0.875, 0.2174], ["Ge", 0.375, 0.625, 0.2174], ["Ge", 0.625, 0.375, 0.2174], ["Ge", 0.875, 0.125, 0.2174], ["Ge", 0.625, 0.875, 0.2174], ["Ge", 0.875, 0.625, 0.2174], ["Ge", 0.0, 0.25, 0.1739], ["Ge", 0.25, 0.0, 0.1739], ["Ge", 0.0, 0.75, 0.1739], ["Ge", 0.25, 0.5, 0.1739], ["Ge", 0.5, 0.25, 0.1739], ["Ge", 0.75, 0.0, 0.1739], ["Ge", 0.5, 0.75, 0.1739], ["Ge", 0.75, 0.5, 0.1739], ["Ge", 0.125, 0.125, 0.1304], ["Ge", 0.375, 0.375, 0.1304], ["Ge", 0.125, 0.625, 0.1304], ["Ge", 0.375, 0.875, 0.1304], ["Ge", 0.625, 0.125, 0.1304], ["Ge", 0.875, 0.375, 0.1304], ["Ge", 0.625, 0.625, 0.1304], ["Ge", 0.875, 0.875, 0.1304], ["Ge", 0.0077, 0.991, 0.0867], ["Ge", 0.2511, 0.2501, 0.0876], ["Ge", 0.0079, 0.4954, 0.085], ["Ge", 0.263, 0.7374, 0.0845], ["Ge", 0.5074, 0.9946, 0.0849], ["Ge", 0.7618, 0.2388, 0.0845], ["Ge", 0.5091, 0.4928, 0.0862], ["Ge", 0.7514, 0.7535, 0.0867], ["Ge", 0.1437, 0.3762, 0.0396], ["Ge", 0.3793, 0.1257, 0.0467], ["Ge", 0.1393, 0.8676, 0.0438], ["Ge", 0.3854, 0.6032, 0.0384], ["Ge", 0.6389, 0.3693, 0.0428], ["Ge", 0.8848, 0.1038, 0.0398], ["Ge", 0.6345, 0.8721, 0.0377], ["Ge", 0.8842, 0.6326, 0.0464], ["Ge", 0.0452, 0.2113, 0.0022], ["Ge", 0.2524, 0.0074, 0.0026], ["Ge", 0.0063, 0.754, 0.9993], ["Ge", 0.2886, 0.4605, 0.9829], ["Ge", 0.4916, 0.2579, 0.0029], ["Ge", 0.7742, 0.971, 0.985], ["Ge", 0.5441, 0.7084, 0.997], ["Ge", 0.7591, 0.5138, 0.0033], ["Ga", 0.3256, 0.2812, 0.6427], ["O", 0.4526, 0.0583, 0.6884], ["O", 0.708, 0.1725, 0.6271], ["O", 0.7246, 0.8742, 0.9375], ["Al", 0.1522, 0.5851, 0.9265], ["O", 0.8439, 0.8547, 0.453], ["O", 0.7029, 0.7421, 0.7531], ["O", 0.6349, 0.174, 0.7125], ["Ga", 0.3979, 0.3939, 0.4966], ["O", 0.5475, 0.1348, 0.7998], ["O", 0.0627, 0.0318, 0.5643], ["O", 0.8487, 0.5717, 0.6818], ["Ga", 0.8774, 0.8593, 0.9164], ["Al", 0.5881, 0.8544, 0.9066], ["Ga", 0.3845, 0.9098, 0.5089], ["Ga", 0.4507, 0.6908, 0.6565], ["Ga", 0.698, 0.502, 0.6847], ["O", 0.8548, 0.2351, 0.7627], ["O", 0.6481, 0.6647, 0.455], ["O", 0.3275, 0.7822, 0.6781], ["O", 0.8915, 0.2798, 0.8863], ["Al", 0.3202, 0.5273, 0.5925], ["O", 0.2681, 0.3783, 0.6003], ["O", 0.4043, 0.2299, 0.7505], ["O", 0.6832, 0.3688, 0.5545], ["O", 0.0759, 0.6225, 0.8083], ["O", 0.9184, 0.8714, 0.9729], ["O", 0.6877, 0.2272, 0.4782], ["O", 0.5121, 0.7562, 0.9454], ["Ga", 0.1278, 0.0896, 0.5074], ["O", 0.0283, 0.5094, 0.8963], ["O", 0.3008, 0.2225, 0.8262], ["Ga", 0.5064, 0.1028, 0.7416], ["Ga", 0.8893, 0.0954, 0.7918], ["O", 0.1692, 0.4312, 0.9459], ["O", 0.063, 0.7221, 0.6467], ["Ga", 0.1731, 0.8223, 0.6633], ["O", 0.4071, 0.9782, 0.5676], ["O", 0.5576, 0.1561, 0.97], ["O", 0.2274, 0.6091, 0.5626], ["O", 0.3322, 0.58, 0.6436], ["O", 0.584, 0.9785, 0.6215], ["O", 0.592, 0.8859, 0.8102], ["O", 0.3577, 0.3894, 0.8876], ["Ga", 0.702, 0.0477, 0.5847], ["Al", 0.9021, 0.3635, 0.7909], ["O", 0.661, 0.7528, 0.8724], ["Ga", 0.2314, 0.9978, 0.5756], ["O", 0.4243, 0.8467, 0.8864], ["O", 0.2151, 0.1624, 0.4687], ["Ga", 0.6878, 0.7489, 0.8136], ["O", 0.0312, 0.3664, 0.8199], ["O", 0.6363, 0.2611, 0.8836], ["Ga", 0.6315, 0.5943, 0.8746], ["O", 0.6725, 0.8886, 0.561], ["Al", 0.5746, 0.7139, 0.7272], ["Ga", 0.9382, 0.94, 0.5405], ["Ga", 0.6365, 0.0365, 0.8334], ["O", 0.7764, 0.094, 0.9508], ["O", 0.0492, 0.6695, 0.9566], ["O", 0.3672, 0.8621, 0.4495], ["Al", 0.5226, 0.8738, 0.5791], ["Al", 0.6433, 0.4462, 0.7933], ["O", 0.6845, 0.4399, 0.6312], ["O", 0.8707, 0.9848, 0.7518], ["O", 0.7515, 0.4989, 0.8908], ["O", 0.8785, 0.3732, 0.4558], ["O", 0.2114, 0.5741, 0.7378], ["O", 0.4706, 0.5898, 0.8763], ["O", 0.3317, 0.3834, 0.6882], ["Ga", 0.8868, 0.9816, 0.6933], ["O", 0.2759, 0.1612, 0.5679], ["Ga", 0.953, 0.4492, 0.6966], ["O", 0.2284, 0.9538, 0.5196], ["O", 0.4725, 0.5295, 0.5738], ["O", 0.8453, 0.0669, 0.559], ["Ga", 0.8941, 0.1481, 0.9197], ["Al", 0.6516, 0.8579, 0.6516], ["O", 0.5935, 0.0077, 0.8877], ["Ga", 0.3851, 0.6925, 0.913], ["O", 0.1387, 0.2416, 0.8785], ["O", 0.1535, 0.1122, 0.9809], ["Ga", 0.2681, 0.2762, 0.7253], ["O", 0.9162, 0.2933, 0.604], ["O", 0.8499, 0.7746, 0.8082], ["O", 0.4583, 0.7039, 0.7624], ["O", 0.0914, 0.4473, 0.672], ["O", 0.5371, 0.7604, 0.6163], ["O", 0.0443, 0.1136, 0.8148], ["O", 0.0314, 0.5398, 0.4882], ["O", 0.598, 0.1271, 0.5525], ["O", 0.6674, 0.6249, 0.5565], ["Ga", 0.908, 0.715, 0.6611], ["O", 0.9532, 0.0023, 0.8985], ["Ga", 0.4426, 0.8488, 0.7936], ["Al", 0.5192, 0.6365, 0.5349], ["Al", 0.1392, 0.2492, 0.8188], ["O", 0.2991, 0.7837, 0.8068], ["O", 0.4656, 0.7813, 0.5348], ["Al", 0.7831, 0.3073, 0.6287], ["O", 0.0604, 0.8498, 0.8391], ["O", 0.3815, 0.3543, 0.443], ["O", 0.8603, 0.4811, 0.964], ["O", 0.9033, 0.7157, 0.8902], ["O", 0.2975, 0.5147, 0.8111], ["O", 0.2266, 0.6895, 0.8903], ["Al", 0.4377, 0.2485, 0.8027], ["Ga", 0.309, 0.6396, 0.7771], ["O", 0.9225, 0.8157, 0.7055], ["O", 0.5452, 0.8232, 0.6915], ["O", 0.0677, 0.2365, 0.5335], ["O", 0.904, 0.7906, 0.5494], ["Ga", 0.7623, 0.7557, 0.5716], ["O", 0.4174, 0.9633, 0.7561], ["Ga", 0.0506, 0.3489, 0.9101], ["O", 0.5671, 0.5984, 0.6906], ["O", 0.7742, 0.7605, 0.6304], ["Al", 0.4017, 0.4729, 0.8475], ["O", 0.7674, 0.381, 0.8186], ["O", 0.314, 0.932, 0.9609], ["Ga", 0.3703, 0.9239, 0.703], ["O", 0.8232, 0.3374, 0.6834], ["O", 0.1674, 0.3171, 0.7657], ["Ga", 0.5769, 0.118, 0.6567], ["O", 0.9923, 0.2465, 0.9518], ["O", 0.6802, 0.4172, 0.7402], ["Ga", 0.5665, 0.1529, 0.9152], ["Ga", 0.1721, 0.5719, 0.513], ["Al", 0.1483, 0.0549, 0.6706], ["O", 0.2027, 0.9606, 0.6288], ["Ga", 0.0657, 0.006, 0.8575], ["Al", 0.6246, 0.258, 0.5252], ["Ga", 0.9634, 0.1753, 0.5731], ["O", 0.5063, 0.3891, 0.8133], ["O", 0.4881, 0.5367, 0.4911], ["O", 0.2465, 0.4145, 0.5147], ["O", 0.7402, 0.9639, 0.6758], ["O", 0.4599, 0.21, 0.6233], ["O", 0.3978, 0.1306, 0.9044], ["O", 0.4667, 0.2813, 0.5271], ["Ga", 0.2133, 0.8086, 0.8532], ["O", 0.1991, 0.9443, 0.7047], ["O", 0.6554, 0.6088, 0.9783], ["Ga", 0.2028, 0.3044, 0.554], ["O", 0.9979, 0.0667, 0.6696], ["O", 0.2413, 0.6794, 0.4787], ["O", 0.9569, 0.4603, 0.7529], ["Ga", 0.3015, 0.2459, 0.8846], ["O", 0.4913, 0.0132, 0.4839], ["Al", 0.7572, 0.3463, 0.8731], ["Ga", 0.9755, 0.7105, 0.8366], ["Ga", 0.3443, 0.9774, 0.9088], ["Ga", 0.1123, 0.4826, 0.7817], ["Ga", 0.2306, 0.5149, 0.6846], ["Ga", 0.8898, 0.5673, 0.9184], ["Ga", 0.443, 0.1525, 0.5685], ["Al", 0.7445, 0.2747, 0.7258], ["O", 0.994, 0.0034, 0.4883], ["O", 0.2207, 0.9685, 0.8717], ["O", 0.7916, 0.0629, 0.833], ["O", 0.4001, 0.3546, 0.9729], ["O", 0.6449, 0.5878, 0.8155], ["O", 0.2271, 0.1869, 0.6769], ["Al", 0.6301, 0.4847, 0.5819], ["O", 0.3017, 0.5979, 0.9521], ["Ga", 0.8462, 0.8216, 0.7542]]}, "structure_after_r2scan": {"lattice_angstrom": [[11.361, 0.0, 0.0], [0.0, 11.361, 0.0], [0.0, 0.0, 32.668]], "sites_fractional": [["Ge", 0.9438, 0.9604, 0.4371], ["Ge", 0.2594, 0.2547, 0.4299], ["Ge", 0.981, 0.4851, 0.4391], ["Ge", 0.2579, 0.7532, 0.4318], ["Ge", 0.4676, 0.9833, 0.4329], ["Ge", 0.7624, 0.2842, 0.4387], ["Ge", 0.5372, 0.5588, 0.4371], ["Ge", 0.7451, 0.754, 0.4256], ["Ge", 0.1191, 0.3771, 0.3937], ["Ge", 0.3696, 0.1224, 0.3876], ["Ge", 0.1095, 0.8707, 0.3954], ["Ge", 0.3797, 0.6286, 0.3899], ["Ge", 0.624, 0.3895, 0.3953], ["Ge", 0.8621, 0.1275, 0.3964], ["Ge", 0.616, 0.8827, 0.3891], ["Ge", 0.8763, 0.6189, 0.3912], ["Ge", 0.9971, 0.2469, 0.3501], ["Ge", 0.241, 0.9936, 0.3483], ["Ge", 0.9979, 0.7465, 0.3478], ["Ge", 0.2493, 0.4976, 0.349], ["Ge", 0.5026, 0.2539, 0.3493], ["Ge", 0.748, 0.0048, 0.3479], ["Ge", 0.4997, 0.7521, 0.3458], ["Ge", 0.7491, 0.4998, 0.3474], ["Ge", 0.125, 0.125, 0.3043], ["Ge", 0.375, 0.375, 0.3043], ["Ge", 0.125, 0.625, 0.3043], ["Ge", 0.375, 0.875, 0.3043], ["Ge", 0.625, 0.125, 0.3043], ["Ge", 0.875, 0.375, 0.3043], ["Ge", 0.625, 0.625, 0.3043], ["Ge", 0.875, 0.875, 0.3043], ["Ge", 0.0, 0.0, 0.2608], ["Ge", 0.25, 0.25, 0.2608], ["Ge", 0.0, 0.5, 0.2608], ["Ge", 0.25, 0.75, 0.2608], ["Ge", 0.5, 0.0, 0.2608], ["Ge", 0.75, 0.25, 0.2608], ["Ge", 0.5, 0.5, 0.2608], ["Ge", 0.75, 0.75, 0.2608], ["Ge", 0.125, 0.375, 0.2174], ["Ge", 0.375, 0.125, 0.2174], ["Ge", 0.125, 0.875, 0.2174], ["Ge", 0.375, 0.625, 0.2174], ["Ge", 0.625, 0.375, 0.2174], ["Ge", 0.875, 0.125, 0.2174], ["Ge", 0.625, 0.875, 0.2174], ["Ge", 0.875, 0.625, 0.2174], ["Ge", 0.0, 0.25, 0.1739], ["Ge", 0.25, 0.0, 0.1739], ["Ge", 0.0, 0.75, 0.1739], ["Ge", 0.25, 0.5, 0.1739], ["Ge", 0.5, 0.25, 0.1739], ["Ge", 0.75, 0.0, 0.1739], ["Ge", 0.5, 0.75, 0.1739], ["Ge", 0.75, 0.5, 0.1739], ["Ge", 0.125, 0.125, 0.1304], ["Ge", 0.375, 0.375, 0.1304], ["Ge", 0.125, 0.625, 0.1304], ["Ge", 0.375, 0.875, 0.1304], ["Ge", 0.625, 0.125, 0.1304], ["Ge", 0.875, 0.375, 0.1304], ["Ge", 0.625, 0.625, 0.1304], ["Ge", 0.875, 0.875, 0.1304], ["Ge", 0.0025, 0.9952, 0.0873], ["Ge", 0.2455, 0.2542, 0.0881], ["Ge", 0.0033, 0.4992, 0.0859], ["Ge", 0.2581, 0.7409, 0.085], ["Ge", 0.5021, 0.9994, 0.0858], ["Ge", 0.7555, 0.243, 0.0848], ["Ge", 0.5038, 0.4976, 0.0861], ["Ge", 0.7464, 0.7573, 0.0872], ["Ge", 0.1313, 0.3783, 0.0399], ["Ge", 0.3721, 0.1295, 0.0472], ["Ge", 0.1306, 0.8702, 0.0443], ["Ge", 0.3748, 0.6075, 0.0385], ["Ge", 0.6298, 0.3719, 0.0419], ["Ge", 0.8749, 0.1065, 0.041], ["Ge", 0.6238, 0.8751, 0.0384], ["Ge", 0.8763, 0.6342, 0.047], ["Ge", 0.0302, 0.2154, 0.0042], ["Ge", 0.24, 0.0143, 0.0046], ["Ge", 0.9913, 0.761, 0.0006], ["Ge", 0.2684, 0.4689, 0.9858], ["Ge", 0.4754, 0.2665, 0.0031], ["Ge", 0.7617, 0.9757, 0.9884], ["Ge", 0.5291, 0.7153, 0.9985], ["Ge", 0.746, 0.5212, 0.0043], ["Ga", 0.3023, 0.2912, 0.6418], ["O", 0.4276, 0.069, 0.6876], ["O", 0.6852, 0.1812, 0.6275], ["O", 0.703, 0.8832, 0.9387], ["Al", 0.1318, 0.592, 0.9276], ["O", 0.8377, 0.8544, 0.4543], ["O", 0.6758, 0.7547, 0.7536], ["O", 0.6078, 0.1851, 0.7121], ["Ga", 0.3877, 0.4002, 0.4955], ["O", 0.5173, 0.1447, 0.8], ["O", 0.0469, 0.0411, 0.5647], ["O", 0.8229, 0.584, 0.6828], ["Ga", 0.8536, 0.8667, 0.9176], ["Al", 0.5665, 0.8629, 0.9079], ["Ga", 0.3683, 0.9165, 0.5077], ["Ga", 0.4269, 0.6949, 0.6558], ["Ga", 0.6735, 0.5126, 0.6862], ["O", 0.8275, 0.2446, 0.7616], ["O", 0.6405, 0.6681, 0.4558], ["O", 0.3064, 0.788, 0.6774], ["O", 0.8644, 0.2894, 0.8895], ["Al", 0.2972, 0.5348, 0.591], ["O", 0.2451, 0.3864, 0.5992], ["O", 0.3761, 0.2405, 0.75], ["O", 0.6714, 0.3668, 0.5663], ["O", 0.0454, 0.6301, 0.8074], ["O", 0.8986, 0.8752, 0.9743], ["O", 0.6888, 0.2515, 0.4839], ["O", 0.4938, 0.761, 0.9466], ["Ga", 0.1126, 0.0971, 0.5064], ["O", 0.0066, 0.5168, 0.8975], ["O", 0.2718, 0.233, 0.8255], ["Ga", 0.4788, 0.1143, 0.741], ["Ga", 0.8629, 0.1057, 0.7912], ["O", 0.148, 0.439, 0.9476], ["O", 0.0419, 0.73, 0.6478], ["Ga", 0.153, 0.8311, 0.6627], ["O", 0.3899, 0.9871, 0.5678], ["O", 0.5346, 0.1667, 0.9681], ["O", 0.2044, 0.618, 0.562], ["O", 0.3082, 0.5862, 0.6424], ["O", 0.5636, 0.9872, 0.6221], ["O", 0.5628, 0.8957, 0.8111], ["O", 0.3339, 0.3973, 0.8867], ["Ga", 0.6844, 0.0539, 0.586], ["Al", 0.8744, 0.3733, 0.7895], ["O", 0.6368, 0.7616, 0.8727], ["Ga", 0.2156, 0.0068, 0.5748], ["O", 0.4015, 0.8551, 0.8884], ["O", 0.2117, 0.1786, 0.4738], ["Ga", 0.6604, 0.7599, 0.814], ["O", 0.0021, 0.3752, 0.819], ["O", 0.6099, 0.2694, 0.8815], ["Ga", 0.6064, 0.6033, 0.8745], ["O", 0.6532, 0.8954, 0.5621], ["Al", 0.5475, 0.7273, 0.7276], ["Ga", 0.9232, 0.9484, 0.541], ["Ga", 0.6079, 0.0469, 0.8334], ["O", 0.7603, 0.1014, 0.9558], ["O", 0.0324, 0.6795, 0.9574], ["O", 0.3591, 0.8679, 0.4494], ["Al", 0.5031, 0.8812, 0.5793], ["Al", 0.6168, 0.4557, 0.7933], ["O", 0.6525, 0.4566, 0.6334], ["O", 0.8501, 0.9933, 0.7519], ["O", 0.7259, 0.5068, 0.8906], ["O", 0.8777, 0.3777, 0.4556], ["O", 0.1858, 0.5831, 0.7373], ["O", 0.4458, 0.5987, 0.8769], ["O", 0.3042, 0.3937, 0.6874], ["Ga", 0.8671, 0.9882, 0.6935], ["O", 0.2603, 0.1707, 0.5672], ["Ga", 0.9237, 0.4553, 0.6944], ["O", 0.2127, 0.9606, 0.5191], ["O", 0.4511, 0.5398, 0.5732], ["O", 0.8284, 0.0729, 0.5604], ["Ga", 0.8712, 0.1569, 0.9222], ["Al", 0.6287, 0.8675, 0.6524], ["O", 0.57, 0.0166, 0.8881], ["Ga", 0.363, 0.701, 0.9147], ["O", 0.1116, 0.2532, 0.8786], ["O", 0.1388, 0.1174, 0.9836], ["Ga", 0.2404, 0.2865, 0.7242], ["O", 0.8912, 0.3009, 0.6034], ["O", 0.8229, 0.7846, 0.8087], ["O", 0.43, 0.716, 0.7622], ["O", 0.0643, 0.458, 0.6711], ["O", 0.5153, 0.7698, 0.6176], ["O", 0.0171, 0.1224, 0.8154], ["O", 0.0248, 0.5514, 0.4847], ["O", 0.5822, 0.1341, 0.5532], ["O", 0.648, 0.6313, 0.5572], ["Ga", 0.8861, 0.7241, 0.6617], ["O", 0.9277, 0.0106, 0.8996], ["Ga", 0.4141, 0.8602, 0.7933], ["Al", 0.5018, 0.6444, 0.5333], ["Al", 0.1103, 0.2595, 0.8188], ["O", 0.2724, 0.7938, 0.8078], ["O", 0.4481, 0.7887, 0.5352], ["Al", 0.7468, 0.3226, 0.6196], ["O", 0.0349, 0.8573, 0.84], ["O", 0.3754, 0.3549, 0.4431], ["O", 0.841, 0.4885, 0.9633], ["O", 0.8801, 0.7234, 0.8909], ["O", 0.2709, 0.5271, 0.8115], ["O", 0.2043, 0.6972, 0.8912], ["Al", 0.4089, 0.2594, 0.8022], ["Ga", 0.2808, 0.6507, 0.7771], ["O", 0.9005, 0.8222, 0.7066], ["O", 0.5209, 0.8383, 0.6925], ["O", 0.0499, 0.2443, 0.5332], ["O", 0.8874, 0.8004, 0.5522], ["Ga", 0.7439, 0.7639, 0.5723], ["O", 0.3916, 0.9736, 0.7554], ["Ga", 0.028, 0.358, 0.9129], ["O", 0.5415, 0.6112, 0.6914], ["O", 0.7522, 0.7701, 0.6311], ["Al", 0.3758, 0.4843, 0.8474], ["O", 0.7418, 0.3906, 0.8184], ["O", 0.299, 0.9417, 0.9618], ["Ga", 0.3529, 0.9303, 0.7016], ["O", 0.794, 0.351, 0.6813], ["O", 0.1404, 0.3267, 0.765], ["Ga", 0.5534, 0.1288, 0.6565], ["O", 0.9755, 0.2505, 0.9537], ["O", 0.6546, 0.4272, 0.7403], ["Ga", 0.538, 0.164, 0.9135], ["Ga", 0.1619, 0.5817, 0.5108], ["Al", 0.1296, 0.0616, 0.6695], ["O", 0.1858, 0.9681, 0.628], ["Ga", 0.0389, 0.014, 0.858], ["Al", 0.615, 0.2678, 0.529], ["Ga", 0.9451, 0.1852, 0.5728], ["O", 0.4791, 0.3996, 0.8127], ["O", 0.4808, 0.5405, 0.4909], ["O", 0.2375, 0.4246, 0.5145], ["O", 0.7197, 0.9699, 0.6771], ["O", 0.4385, 0.2213, 0.6232], ["O", 0.371, 0.1396, 0.903], ["O", 0.4593, 0.2984, 0.5301], ["Ga", 0.1875, 0.8163, 0.8546], ["O", 0.1804, 0.9517, 0.7038], ["O", 0.6415, 0.6171, 0.9806], ["Ga", 0.1871, 0.3119, 0.5513], ["O", 0.979, 0.0695, 0.6691], ["O", 0.2447, 0.6846, 0.479], ["O", 0.9303, 0.4675, 0.7511], ["Ga", 0.2741, 0.2554, 0.8838], ["O", 0.4783, 0.02, 0.4848], ["Al", 0.7327, 0.354, 0.8729], ["Ga", 0.9486, 0.7198, 0.8366], ["Ga", 0.3201, 0.9862, 0.9094], ["Ga", 0.0828, 0.4919, 0.7801], ["Ga", 0.2029, 0.5256, 0.6834], ["Ga", 0.8653, 0.5739, 0.9174], ["Ga", 0.4268, 0.1619, 0.5682], ["Al", 0.7196, 0.2854, 0.7236], ["O", 0.9799, 0.0094, 0.4888], ["O", 0.1933, 0.9755, 0.8735], ["O", 0.7632, 0.072, 0.8317], ["O", 0.3804, 0.3631, 0.9748], ["O", 0.6182, 0.5977, 0.8154], ["O", 0.2033, 0.1965, 0.6756], ["Al", 0.6044, 0.4976, 0.5841], ["O", 0.2808, 0.6052, 0.9532], ["Ga", 0.8206, 0.8312, 0.7545]]}, "definitions": "The barrier for holes is the channel's valence edge less the insulator's, and that for electrons is the insulator's conduction edge less the channel's. By our own rule, the glass's valence edge passes over one filled level for every 20 anions, which in oxides usually puts it 0.2 to 0.7 eV under the highest, and with nitrogen can put it further. Its conduction edge passes over up to as many empty levels that are spread over fewer than ten atoms.", "run_times": ["r²SCAN and HSE06 on the channel's crystal in our DFT code (8 atoms): 44 s on 16 vCPUs (Intel Xeon).", "melt, quench and vibrations of the glass with PET-MAD, 6 runs (125 atoms): 1,262 to 3,240 s each on 4 vCPUs (AMD EPYC, Intel Xeon).", "r²SCAN relaxation of the glass in our DFT code, 6 runs (125 atoms): 113 to 561 s each on 16 vCPUs (AMD EPYC, Intel Xeon).", "levels of the glass in our DFT code, once with HSE06 and twice with dielectric-dependent PBE0, 6 runs (125 atoms): 274 to 1,217 s each on 16 vCPUs (AMD EPYC, Intel Xeon).", "melt and quench of the insulator on the channel with PET-MAD, 10 runs (254 atoms): 747 to 1,841 s each on 16 vCPUs (AMD EPYC, Intel Xeon).", "r²SCAN relaxation of the stack in our DFT code, 10 runs (254 atoms): 224 to 431 s each on 16 vCPUs (AMD EPYC, Intel Xeon)."]}